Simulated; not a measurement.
{"formula": "BaMg2Pt3", "space_group": "P6/mmm", "property": "optical response and colour of a metal", "method": {"name": "r²SCAN", "program": "dft", "known_error": "In our tests on 21 metals, its reflectance near 633 nm missed the measured one by 4 percentage points in the median, but by 19 to 28 in copper, TiN and AuAl₂, and in an earlier test by 38 in VN."}, "notes": ["The spectrum is that of independent particles, without local fields or spin–orbit coupling. The free electrons' damping isn't calculated, but taken as 0.1 eV. The transitions between bands are smeared by 0.1 eV, and their lifetimes, which would smooth peaks and dips, are left out.", "A reflectance is a flat surface's at normal incidence, and the colour is that of its mirror reflection in daylight. They and ε are means over polarisations. The film is free-standing and has that mean ε, and the sunlight is AM1.5G. The sphere is far smaller than the wavelength, and a value for a range is a mean over photon energy.", "The lowest plasmon is taken as the first energy at which ε₁ rises through zero with an ε₂ under 2, or under 5 if that zero is sharp. The strongest peak of energy loss can lie far higher."], "values": {"unscreened_plasma_energy_of_free_electrons_eV": 5.11, "least_unscreened_plasma_energy_over_polarisations_eV": 4.03, "polarisation_of_plasmon_and_onset": "along c", "lowest_plasmon_eV": 2.31, "interband_onset_eV": null, "width_of_clear_window_above_plasmon_eV": 0.0, "reflectance_percent": {"450 nm": 46, "550 nm": 51, "633 nm": 64, "650 nm": 66}, "permittivity_at_633_nm": {"ε1": -7.9, "ε2": 13}, "interband_ε2": {"0.5 eV": 41, "0.75 eV": 24, "1 eV": 18, "1.25 eV": 29, "1.5 eV": 24, "2 eV": 12, "3 eV": 8.6, "5 eV": 5.2}, "plasmonic_quality_−ε1/ε2_at_633_nm": 0.6, "colour_CIELAB": {"L*": 78, "a*": 7, "b*": 8, "C*": 11}, "sunlight_absorbed_by_an_opaque_piece_percent": 36, "daylight_through_a_10_nm_film_percent": 37, "width_of_hyperbolic_range_eV": 0.0, "absorption_of_a_small_sphere_in_water_um2_per_um3": {"400 to 700 nm": 27, "700 to 1350 nm": 3.7}, "mean_interband_ε2_from_800_to_2500_nm": 26}, "structure": {"cell": {"a": 5.796, "c": 4.152}, "sites": [["Ba", "1a", 0, 0, 0], ["Mg", "2c", "1/3", "2/3", 0], ["Pt", "3g", 0.5, 0, 0.5]], "relaxed_in": "r²SCAN", "starting_structure": "a calculated one from the Alexandria database"}, "ground_state": {"method": "r²SCAN", "program": "dft", "energy_above_hull_meV_per_atom": 98, "magnetic_order": "none"}, "notes_on_the_results": {"notes": ["The free electrons' plasma energy is 5.11 eV (4.0 across c and 6.8 along c). The plasmon is given for light polarised along c, where the crystal conducts best. With the transitions between bands, the lowest plasmon lies at 2.31 eV, where that polarisation's ε₁ rises through zero and ε₂, with the free electrons' part, is 3.5. With such a loss a zero counts only if its width is under a fifth of its energy, and this one's width is 0.39 eV. By axis, the lowest plasmons are: none under 8 eV (a zero at 0.86 eV is too damped) across c and 2.31 eV along c.", "Up to 8 eV, the mean ε₂ of the transitions between bands has local peaks of 31 at 1.3 eV and 4.8 at 6.6 eV. For light polarised along c, the ε₂ of the transitions between bands is already over 1 at 0.3 eV, the lowest energy that is looked at, so no onset is given. It is over 1 at the plasmon, so no clear window, in which it would stay under 1, opens there.", "Between 0.5 and 5 eV, a small sphere of it in water absorbs with its most prominent peak at 2.15 eV, where its cross-section for each volume is 31 μm² per μm³ and ε is −2.7 + 3.5i for the polarisation that absorbs most. By 5 eV that cross-section has risen further, to 74. The sphere's plasmon needs ε₁ near −3.5 and a small ε₂.", "From 2.31 eV to 3.17 eV, ε₁ is negative for one polarisation and positive for another, and that is the widest of several such stretches. But to count as hyperbolic it has to be larger in size than ε₂ in both, and no such range is 0.05 eV wide. Within that stretch it comes nearest at 2.52 eV, where ε is −6.1 + 9.8i across c and 3.0 + 5.8i along c."]}, "run_times": {"this_property": ["r²SCAN single point with independent-particle optics (6 atoms, 704 k-points, 100 bands, k·p interpolation between the k-points): 1.9 min on 4 vCPUs (Intel Xeon)."]}}